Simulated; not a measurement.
{"formula": "KBeScSe3", "space_group": "Cmcm", "property": "orbital make-up of the electronic states", "method": {"name": "r²SCAN, with Löwdin's projections of the states", "program": "our DFT code", "known_error": "In our tests on 61 crystals, our DFT code and VASP agreed within 0.05 eV on a centre and 1 point on a share nine times in ten, but another choice of orbitals often changes a share by 10 to 60% of itself, and typically moves a centre by 0.1 eV, or by 0.3 for an early metal's d and 0.7 for a metal's p."}, "notes": ["Our DFT code projects the states on free atoms' orbitals, made orthogonal by Löwdin's method, and our own script averages over energy, so counts and shares are approximate.", "A shell's centre is the mean energy of the middle 80% of its filled states, over all its element's atoms, and its marks are the means around their 10% and 90% points. Its count includes its share of the bonds, so a formally empty shell has one too.", "Energies are from the valence-band top, and states are counted down to −17 eV. A shell may have gaps between its marks, so its centre is a mean and needn't be a level. Weight in a distant band can pull a mark far out, and the centre too.", "The shares of the highest filled and the lowest empty state are means over any states that are degenerate with them. Those within 0.3 eV can differ, since a flatter band nearby can outweigh that state.", "The rest of the states lies in shells that aren't named, such as most elements' outer s, or in no orbital, as between the atoms. Most metals' empty p shells aren't projected on, so their neighbours' counts and shares take in part of that weight.", "The d shell of Sc is wide enough to take in part of the neighbours' states, so its weight in the filled states can be too high.", "These states are calculated without spin–orbit coupling, which would split Se 4p.", "The remaining notes are on the crystal's structure and ground state.", "The gap in r²SCAN is typically 20 to 30% too narrow, by our tests."], "structure": {"cell": {"a": 3.854, "b": 14.614, "c": 10.312}, "sites": [["K", "4c", 0, 0.2567, 0.25], ["Be", "4c", 0, 0.5367, 0.25], ["Sc", "4a", 0, 0, 0], ["Se", "4c", 0, 0.9426, 0.25], ["Se", "8f", 0, 0.3807, 0.5692]], "relaxed_in": "r²SCAN", "starting_structure": "a calculated one from the Open Quantum Materials Database"}, "values": {"filled_shells": {"K 3p": {"electrons_per_atom": 6.0, "centre_eV": -13.64, "lower_mark_eV": -13.8, "upper_mark_eV": -13.4}, "Sc 3d": {"electrons_per_atom": 1.6, "centre_eV": null, "lower_mark_eV": null, "upper_mark_eV": -1.2}, "Se 4p": {"electrons_per_atom": 4.7, "centre_eV": -2.19, "lower_mark_eV": -4.0, "upper_mark_eV": -0.8}}, "shares_within_0.3_eV_of_the_valence_band_top_percent": {"Se 4p": 96, "Sc 3d": 2, "the rest": 2}, "shares_within_0.3_eV_of_the_conduction_band_bottom_percent": {"Sc 3d": 86, "Se 4p": 6, "the rest": 8}, "shares_of_the_highest_filled_state_percent": {"Se 4p": 99, "the rest": 1}, "shares_of_the_lowest_empty_state_percent": {"Sc 3d": 80, "Se 4p": 5, "the rest": 15}}, "ground_state": {"method": "r²SCAN", "program": "our DFT code", "energy_above_hull_meV_per_atom": 6, "magnetic_order": "none"}, "notes_on_the_results": {"notes": ["Part of Sc 3d lies far down, among the s bands, which pull its lower mark down to −8.3 eV, and can pull its centre too, which comes out at −2.45 eV, so neither is given as a value.", "The highest energy at which K 3p holds most of the states is −13.51 eV, and the next band begins 0.05 eV above that."]}, "run_times": {"this_property": ["Our DFT code, r²SCAN single point with density of states (12 atoms, 147 k-points, 1,350-point k-mesh for the density of states): 78 s on 16 vCPUs (Intel Xeon)."]}}